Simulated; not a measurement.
{"series": "Single impacts of Ar at 25 eV on Si₀.₅Ge₀.₅(100)-(2×1), with one H on each dimer atom, after adding 4.9 HF per nm², along the normal", "what_changes": "the aim", "about": "These values are gathered from the members' own records, and the series may have further members that aren't given here. A pair of members is compared in the methods that have both. The methods disagree on it if two put it in opposite orders, each by more than any stated margin, and it's otherwise too close to tell if one is within that margin. Signs are counted likewise. A percentage is null where the mean size is within the margin. Agreement between methods doesn't show that they're right.", "quantities": [{"quantity": "the share of its energy that the projectile takes away, in %", "methods_and_checks": ["Each value is from one trajectory of a neutral atom into a slab at rest, by Born–Oppenheimer dynamics in VASP in the functional that is named. It hasn't been checked against measurements. The periodic cells are small, which can change what leaves and the damage. Such cells were tested against much larger ones with Ar, on a learned potential. Where either cell lost an atom off its top, both lost as many in about 70%. The counts of broken bonds differed by 28% of their mean. Bonds are judged by distance."], "members": [{"member": "a point 0.1 Å from the highest Si atom", "note": "In r²SCAN: The Ar is reflected, and keeps 3.57 eV (14.3% of its energy). Nothing else leaves within 228 fs. Loose when it was stopped, with its fate open: F (0.7 Å beneath the host's top, hardly moving along the normal). The computing time ran out before the impact was over, so the slab wasn't relaxed. The run in r²SCAN was stopped early, at 228 fs. Its own record lists a doubt.", "r²SCAN": 14.3}, {"member": "point 1 of an evenly scattered sequence", "note": "In r²SCAN: The Ar is reflected, and keeps 1.94 eV (7.7% of its energy). Nothing else leaves within 371 fs. Once relaxed, atoms of the slab that have moved by over 1 Å: 2 Ge and 6 H (the deepest began 2.4 Å beneath the host's top), of which 1 took a like atom's place. The furthest move is 3.21 Å. Bonds between its remaining atoms that are broken: 3 Ge–H, 1 Ge–Ge, 1 Si–H and 1 Ge–Si. New ones: 4 Ge–Si, 2 Si–H and 2 Ge–H (1.49 to 2.73 Å). Its own record lists a doubt.", "r²SCAN": 7.7}]}, {"quantity": "the projectile's greatest depth beneath the host's highest atom, in Å", "methods_and_checks": ["Each value is from one trajectory of a neutral atom into a slab at rest, by Born–Oppenheimer dynamics in VASP in the functional that is named. It hasn't been checked against measurements."], "members": [{"member": "a point 0.1 Å from the highest Si atom", "note": "The run in r²SCAN was stopped early, at 228 fs. Its own record lists a doubt.", "r²SCAN": -0.93}, {"member": "point 1 of an evenly scattered sequence", "note": "Its own record lists a doubt.", "r²SCAN": 2.66}]}, {"quantity": "the greatest kinetic energy of any of the slab's atoms, in eV", "methods_and_checks": ["Each value is from one trajectory of a neutral atom into a slab at rest, by Born–Oppenheimer dynamics in VASP in the functional that is named. It hasn't been checked against measurements."], "members": [{"member": "a point 0.1 Å from the highest Si atom", "note": "The run in r²SCAN was stopped early, at 228 fs. Its own record lists a doubt.", "r²SCAN": 11.11}, {"member": "point 1 of an evenly scattered sequence", "note": "Its own record lists a doubt.", "r²SCAN": 8.84}]}, {"quantity": "the potential energy at the step with the greatest force on the projectile, in eV", "methods_and_checks": ["Single points in VASP on structures from one r²SCAN trajectory for each member, counted from the slab at rest and the projectile far away. All the methods share those structures, and what an impact leaves is partly chance, so their agreement doesn't make a jump between members a trend. No such energy has been checked against a measurement."], "members": [{"member": "a point 0.1 Å from the highest Si atom", "note": "The run in r²SCAN was stopped early, at 228 fs. Its own record lists a doubt.", "r²SCAN": 7.59, "r²SCAN+rVV10": 7.52, "PBEsol": 7.24, "RPBE": 7.94}, {"member": "point 1 of an evenly scattered sequence", "note": "Its own record lists a doubt.", "r²SCAN": 11.37, "r²SCAN+rVV10": 11.19, "PBEsol": 10.63, "RPBE": 11.76}], "agreement": {"margin": 0.2, "all methods": {"on_each_member's_sign": {"agree": 2, "disagree": 0}, "on_each_pair's_order": {"agree": 1, "disagree": 0}}, "r²SCAN+rVV10 against r²SCAN": {"on_each_member's_sign": {"agree": 2, "disagree": 0}, "on_each_pair's_order": {"agree": 1, "disagree": 0}, "mean_difference": -0.125, "mean_absolute_difference_as_percent_of_the_mean_size": 1.3, "mean_absolute_difference_in_changes_between_members_as_percent_of_their_mean_size": 2.9}, "PBEsol against r²SCAN": {"on_each_member's_sign": {"agree": 2, "disagree": 0}, "on_each_pair's_order": {"agree": 1, "disagree": 0}, "mean_difference": -0.545, "mean_absolute_difference_as_percent_of_the_mean_size": 5.7, "mean_absolute_difference_in_changes_between_members_as_percent_of_their_mean_size": 10.3}, "RPBE against r²SCAN": {"on_each_member's_sign": {"agree": 2, "disagree": 0}, "on_each_pair's_order": {"agree": 1, "disagree": 0}, "mean_difference": 0.37, "mean_absolute_difference_as_percent_of_the_mean_size": 3.9, "mean_absolute_difference_in_changes_between_members_as_percent_of_their_mean_size": 1.1}}}]}